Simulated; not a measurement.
{"formula": "Cs2UI2Br4", "space_group": "I4/mmm", "property": "Bader charges", "method": {"name": "r²SCAN+U (U = 1 eV on uranium), with Bader's analysis of the density", "program": "our DFT code", "known_error": "In our tests on over 100 crystals, our DFT code's and VASP's mean charges of an element differed by 0.01 e in the median, and by about 0.3 e at most, in perchlorates, where our DFT code's match a calculation with all the electrons."}, "notes": ["A Bader charge is not an oxidation state: in a salt it's usually smaller, and in an alloy it also counts how the atoms share the space.", "Our own script averages the atoms' charges, and gives any maximum of the density on a bond between two like atoms of a non-metal or metalloid to those atoms.", "The values leave out spin–orbit coupling.", "The remaining notes are on the crystal's structure and ground state.", "The ground state's moments on uranium are the spins alone, without the orbital moments that spin–orbit coupling brings. The real moments on uranium, and their order, may be quite different, or they may vanish.", "In our tests on UO₂, CeO₂ and CeF₃, the gap in r²SCAN+U was about 1 to 3 eV too narrow (against the measured gaps in Chen and Kaltsoyannis, J. Phys. Chem. C 126, 11426, 2022; Lukens et al., Chemical Science, 2023; and Itoh et al., Journal of Luminescence, 2009).", "With spin–orbit coupling a gap in r²SCAN+U is usually too narrow, so it needn't be nearer the real one than the gap without.", "r²SCAN+U can choose the wrong magnetic order, or give one to a crystal that really has none."], "caution": "The crystal's structure or ground state is in some doubt; see the notes after the results.", "values": {"mean_charges_e": {"Cs": 0.87, "U": 2.18, "I": -0.65, "Br": -0.66}, "mean_basin_volumes_Å3": {"Cs": 42.4, "U": 20.4, "I": 52.9, "Br": 43.0}}, "structure": {"cell": {"a": 8.087, "c": 11.801}, "sites": [["Cs", "4d", 0, 0.5, 0.25], ["U", "2a", 0, 0, 0], ["I", "4e", 0, 0, 0.259], ["Br", "8h", 0.2421, 0.2421, 0]], "relaxed_in": "r²SCAN+U (U = 1 eV on uranium)", "starting_structure": "a calculated one from the Alexandria database"}, "ground_state": {"method": "r²SCAN+U", "program": "our DFT code", "energy_above_hull_meV_per_atom": 1, "magnetic_order": "ferromagnetic", "kind_of_order_is_decided_in_this_method": false}, "notes_on_the_results": {"notes": ["The remaining notes are on the crystal's structure and ground state.", "The magnetic order is undecided, since the lowest states are too close to rank with confidence. The spins lie 8.1 Å or more apart and hardly couple, so they would be paramagnetic at all but the lowest temperatures."]}, "run_times": {"this_property": ["Our DFT code, r²SCAN+U single point with Bader charges (9 atoms, 128 k-points, spin-polarised): 56 s on 4 vCPUs (Intel Xeon)."]}}